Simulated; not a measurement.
{"formula": "AgCu2TaSe4", "space_group": "P-42m", "property": "piezoelectric response", "method": {"name": "r²SCAN+rVV10, from the Berry phases and stresses of strained cells, the Born charges and the vibrations at Γ, at 0 K, with the response to a field in r²SCAN", "program": "dft", "known_error": "In our tests of r²SCAN on three crystals like wurtzite, d₃₃ was 2 to 20% from the measured one, and a soft crystal's coefficients, or those whose electrons' and atoms' parts largely cancel, can be much further off."}, "notes": ["The coefficients are the independent ones of one domain, in Voigt's notation, with x along a and y in the plane of a and b. e is for a held strain, and d for a free crystal. Both change sign in the inverted crystal.", "The values leave out spin–orbit coupling.", "The remaining notes are on the crystal's structure and ground state.", "r²SCAN+rVV10 puts Cu's and Ag's filled d levels too high, so such a compound's gap is typically 0.6 to 1.1 eV too narrow, and can close."], "structure": {"cell": {"a": 5.651, "c": 6.056}, "sites": [["Ag", "1a", 0, 0, 0], ["Cu", "2f", 0.5, 0, 0.5], ["Ta", "1c", 0, 0, 0.5], ["Se", "4n", 0.2555, 0.2555, 0.2748]], "relaxed_in": "r²SCAN+rVV10", "starting_structure": "a calculated one, made by putting other elements into a structure from the Materials Project or the Crystallography Open Database and relaxing it with the learned potential PET-OMat"}, "values": {"largest_longitudinal_e_C_per_m2": 0.09, "largest_longitudinal_d_pC_per_N": 3.2, "largest_shear_d_pC_per_N": 5.8, "size_of_hydrostatic_d_pC_per_N": 0.0, "largest_longitudinal_g_mV_m_per_N": 55.1, "largest_thickness_coupling_k2_percent": 0.3, "largest_shear_thickness_coupling_k2_percent": 0.8, "largest_clamped_film_e31f_C_per_m2": 0.12, "largest_harvesting_figure_GPa": 0.28, "e_C_per_m2": {"e14": -0.06, "e36": -0.1}, "d_pC_per_N": {"d14": -5.8, "d36": -5.1}, "elastic_constants_GPa": {"C11": 75.9, "C12": 17.4, "C13": 14.7, "C33": 65.1, "C44": 11.1, "C66": 20.3}}, "ground_state": {"method": "r²SCAN+rVV10", "program": "dft", "energy_above_hull_meV_per_atom": 0, "magnetic_order": "none"}, "notes_on_the_results": {"notes": ["The longitudinal e is largest in size along (x, y, z) = (0.58, 0.58, 0.58), at −0.09 C/m². Of that, +0.06 comes from the electrons with the atoms held, and −0.15 from the atoms' shifts, to which the vibration at 271 cm⁻¹ (55% Se and 36% Ta, by kinetic energy) gives −0.13.", "A plate's most nearly longitudinal thickness vibration has a coupling k² of up to 0.3%, with the plate's normal along (x, y, z) = (0.55, 0.55, 0.63). Along it, the static permittivity with the cell held is 6.5, and the stiffness against stretching is 52 GPa. A shear thickness vibration's k² is up to 0.8%, with the normal along (x, y, z) = (0.64, 0.00, 0.77). Its motion is along (x, y, z) = (0.00, 1.00, 0.00), with an e of 0.08 C/m² in size and a stiffness at zero field of 14.9 GPa. The static permittivity along that normal is 6.4.", "In a film that its substrate holds in the plane, the transverse coefficient e₃₁,f, which is the charge on its faces for a stretch in the plane, is up to 0.12 C/m² in size, with the film's normal along (x, y, z) = (0.34, 0.34, 0.88). With that normal, e₃₁,f is +0.12 C/m² for a stretch along (x, y, z) = (0.71, −0.71, 0.00), against +0.01 for one across that. Of the +0.12, −0.05 comes from the electrons with the atoms held, and +0.17 from the atoms' shifts, to which the vibration at 269 cm⁻¹ (60% Se and 31% Ta, by kinetic energy) gives +0.15. The harvesting figure e₃₁,f²/ε is up to 0.28 GPa, with the normal along (x, y, z) = (0.33, 0.33, 0.88), where the film's relative permittivity is 6.3.", "In size, the largest longitudinal d is 3.2 pC/N, along (x, y, z) = (0.58, 0.58, 0.58). The largest voltage coefficient g of a plate with electrodes on its faces, which is d over the free crystal's permittivity, both along its normal, is 55.1 mV m/N, along (x, y, z) = (0.57, 0.57, 0.59). The largest shear coefficient of any cut is 5.8 pC/N in size, with the field along a, and the shear in the plane normal to the field. The crystal isn't polar, so an equal pressure on all sides gives no polarisation."]}, "run_times": {"this_property": ["r²SCAN+rVV10 finite-difference Γ-point phonons with their ground state (8 atoms, 5×5×5 k-mesh): 38 s on 16 vCPUs (AMD EPYC).", "r²SCAN DFPT permittivity and Born charges with their ground state (8 atoms, 5×5×5 k-mesh, further k-points of its own for the field's response): 80 s on 4 vCPUs (Intel Xeon Platinum 8259CL).", "r²SCAN+rVV10 single point with Berry-phase polarisation, 5 runs (8 atoms, 100 k-points): 15 to 23 s each on 4 vCPUs (AMD EPYC), summing to 98 s.", "Together these used 22 vCPU-minutes."]}}